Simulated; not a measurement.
{"material": "amorphous SiO₂/largely crystalline HfO₂ with an oxide layer of 50% Sr and 50% V", "family": "dipole layers between amorphous silica and largely crystalline hafnia", "design": {"dopant": "V", "codopant": "Sr", "share": 50}, "added_cations_1e14_per_cm2": {"Sr": 3.63, "V": 3.63}, "method": "Learned potentials made this structure. NEP89 quenched the two films, and PET-MAD relaxed them, and then, with every mass set to 25 u, melted the middle of the stack at 5000 K, held it at 3200 K for 4.5 ps, cooled it to 1400 K in 9 ps and then to 100 K, and relaxed it. r²SCAN at 500 eV (PAW, Γ point, dipole correction) then relaxed it for up to 12 steps, towards 0.12 eV/Å. Atoms tagged 0 stayed where the potentials put them, and those tagged 2 moved as one body. The undoped stacks' and crystalline oxides' values were calculated beforehand in the DFT code, with the same PAW files. A threshold shift is the vacuum step of a blank, which is the same stack with a layer of HfO₂, less this stack's.", "check_against_measurements": "This method missed its check: for six elements, differences between mean shifts were 0.32 V off, where 0.25 was allowed and predicting no change gives 0.44. That supports a large change's direction, and not its size. The other quantities are unchecked. Measured with Sr alone, in other stacks: the most negative of five caps of unknown dose (Kirsch et al., Applied Physics Letters, 2008), whose shifts were 0.25 to 0.6 V in size (Sivasubramani et al., VLSI Symposium 2007). No measured shift was compared for V.", "limits": "There is no silicon channel, gate metal or fixed charge, and the layer was put at the interface by hand. The potentials have no explicit long-range electrostatics. PET-MAD's energies favour large dipoles more than r²SCAN's do, so it probably exaggerates differences between layers. The slab's free faces can set its gap. The melt's height is fixed by an assumed volume for each oxide, which the added thickness mostly repeats.", "note": "This is one small glass. Its step scatters from glass to glass by 0.6 to 1.2 V, depending on the layer, so only the mean of many is a prediction. A state's shares are as the DFT code divides it among the atoms, and another division would give other shares.", "zero_of_the_shifts": "The blank only adds HfO₂ to HfO₂, which should shift nothing, yet its vacuum step lies 0.26 ± 0.05 V from that of the stack with no layer, for an unknown cause. So the zero of these shifts is unsure by about that much, and those from the blank were mostly more negative than the measured ones.", "threshold_shift_of_all_cells_V": {"mean": -0.648, "standard_error": 0.08, "cells": 126, "mean_from_the_stack_with_no_layer": -0.387}, "r2SCAN": {"vacuum_step_hafnia_less_silica_eV": -0.178, "slab_gap_eV": 2.165, "highest_filled_state_shares": {"Si": 0.0, "O": 0.96, "Hf": 0.04, "Sr": 0.0, "V": 0.0}, "lowest_empty_state_shares": {"Si": 0.0, "O": 0.22, "Hf": 0.03, "Sr": 0.01, "V": 0.74}, "threshold_shift_V": -1.295, "largest_force_left_eV_per_angstrom": 0.116, "dopants": {"Sr": {"effective_coordination_number": 4.96, "oxygen_bond_angstrom": 2.494, "share_of_its_oxygens_on_Si": 0.1, "share_of_its_oxygens_on_Hf": 0.6}, "V": {"effective_coordination_number": 3.76, "oxygen_bond_angstrom": 1.72, "share_of_its_oxygens_on_Si": 0.06, "share_of_its_oxygens_on_Hf": 0.56}}, "Si_O_Si_bridges": 47, "oxygens_on_one_Si": 2, "O_O_bonds": 0}, "structure_from_the_learned_potentials": {"cell_angstrom": [10.5, 10.5, 29.0], "elements": "Si Si O O O O O Si O O Si O O O Si O O O Si O O Si Si O O O O Si O O O O Si O Si O Si O Si O O O O O Si O Si Si Si O O Si Si O O O O O O Si O O O O O Si O Si Si O Si O O O O Hf O Hf Hf Hf O O O O O O Hf Hf Hf O O O Hf Hf Hf O O O O O Hf O O O O Hf Hf O O Hf O Hf O O O Hf Hf O O O Hf Hf O O Hf O Hf Hf O Hf O Hf O O O O O O O O O O O O O O O Sr O O Sr O O V O V O O Sr O O V V Sr O O", "tags": "0001110101000000110010010001101100011110110111111000000001011011000101102221221221121121121221121121222211112222121212121211112221221111111122221111111111111111111111", "positions_angstrom": [[7.484, 8.54, 5.995], [7.099, 0.85, 5.984], [1.597, 6.34, 5.653], [5.449, 0.395, 11.784], [4.608, 6.585, 11.018], [8.262, 0.013, 11.342], [4.735, 9.194, 8.662], [1.812, 8.885, 11.381], [6.748, 2.186, 5.118], [0.345, 0.87, 10.798], [2.865, 2.581, 6.12], [6.34, 3.605, 7.228], [8.898, 7.745, 6.042], [1.711, 3.65, 5.684], [1.023, 4.974, 6.295], [5.766, 0.5, 6.884], [2.817, 5.013, 12.067], [8.02, 4.742, 11.738], [5.43, 6.338, 5.759], [4.28, 2.982, 5.48], [7.029, 2.37, 10.974], [6.027, 9.98, 8.134], [9.657, 0.68, 7.814], [9.867, 3.086, 11.216], [5.428, 6.012, 7.374], [2.886, 7.628, 7.61], [1.308, 4.886, 7.897], [4.173, 5.077, 11.067], [1.545, 6.254, 10.119], [9.919, 5.189, 6.103], [6.611, 0.305, 9.386], [0.144, 5.478, 12.203], [6.574, 5.019, 8.011], [10.076, 2.051, 8.608], [5.82, 3.424, 5.687], [1.597, 3.055, 9.895], [6.817, 0.765, 10.912], [5.39, 4.245, 11.874], [1.607, 6.042, 11.728], [6.456, 7.503, 5.329], [3.636, 1.576, 10.328], [9.769, 5.134, 9.74], [7.07, 8.876, 7.543], [1.963, 7.536, 12.318], [6.762, 3.972, 11.036], [6.608, 4.647, 9.571], [9.565, 4.665, 11.28], [3.822, 0.819, 11.79], [9.728, 10.204, 10.626], [3.097, 2.569, 7.72], [2.08, 8.963, 5.524], [1.762, 10.338, 6.354], [2.645, 7.499, 6.005], [8.332, 1.097, 7.004], [2.472, 10.2, 7.798], [7.482, 9.965, 5.184], [10.321, 6.966, 8.054], [2.324, 8.738, 9.879], [4.007, 6.961, 5.316], [0.525, 5.821, 8.965], [2.84, 9.998, 11.976], [2.395, 1.121, 5.6], [9.488, 10.054, 9.014], [3.888, 4.17, 9.726], [0.201, 0.15, 6.684], [9.241, 6.435, 6.932], [7.943, 5.784, 7.624], [0.209, 2.306, 10.087], [3.154, 8.936, 8.532], [0.138, 9.056, 11.399], [3.096, 2.81, 9.346], [5.884, 4.93, 5.031], [5.603, 4.229, 21.952], [5.605, 7.73, 21.946], [8.13, 0.736, 22.146], [0.232, 7.777, 19.741], [8.127, 7.734, 22.143], [4.346, 0.729, 23.53], [5.406, 0.795, 19.701], [9.596, 4.232, 23.542], [2.876, 7.726, 22.137], [1.407, 9.455, 20.347], [4.004, 4.228, 18.213], [0.356, 0.742, 21.948], [9.005, 4.477, 14.937], [9.528, 5.984, 20.104], [4.348, 4.227, 23.535], [9.441, 2.611, 15.494], [2.819, 2.505, 18.642], [5.636, 2.481, 23.909], [9.646, 1.83, 17.249], [0.352, 4.23, 21.958], [9.596, 7.732, 23.53], [8.037, 5.969, 18.669], [8.076, 2.635, 18.484], [3.197, 2.475, 23.964], [6.57, 7.687, 18.304], [6.795, 9.443, 20.245], [0.388, 9.484, 23.892], [6.674, 4.243, 18.337], [1.764, 9.48, 22.425], [0.354, 7.728, 21.948], [2.88, 0.732, 22.139], [3.197, 9.477, 23.95], [1.556, 7.532, 18.252], [0.393, 0.738, 19.832], [5.344, 4.23, 19.86], [6.774, 2.464, 20.207], [8.446, 5.987, 23.963], [9.6, 0.733, 23.533], [5.607, 0.74, 21.95], [1.76, 2.48, 22.438], [1.504, 4.235, 18.338], [5.636, 9.48, 23.897], [7.058, 0.718, 18.188], [7.012, 5.982, 22.435], [0.094, 4.226, 19.816], [8.128, 4.233, 22.155], [8.485, 1.004, 14.704], [3.198, 5.982, 23.961], [5.266, 7.783, 19.866], [7.015, 9.484, 22.434], [9.203, 4.356, 18.225], [5.815, 0.586, 15.483], [7.934, 9.278, 18.487], [8.066, 9.638, 16.464], [4.345, 7.727, 23.525], [1.76, 5.977, 22.437], [8.449, 9.483, 23.961], [2.71, 5.899, 18.668], [0.386, 5.984, 23.909], [7.012, 2.483, 22.44], [4.332, 9.506, 19.603], [1.636, 0.888, 18.304], [4.369, 1.271, 18.02], [9.698, 7.203, 15.149], [6.754, 5.973, 20.29], [7.43, 6.619, 13.83], [9.176, 7.654, 18.317], [1.554, 2.54, 20.322], [8.448, 2.482, 23.969], [5.636, 5.981, 23.902], [0.388, 2.479, 23.912], [2.876, 4.228, 22.152], [7.39, 6.251, 16.535], [7.417, 2.548, 16.382], [9.548, 9.781, 19.513], [5.137, 7.041, 13.309], [4.183, 6.018, 20.092], [4.952, 5.72, 15.602], [5.143, 3.304, 16.215], [5.39, 8.258, 15.612], [9.54, 2.393, 19.896], [8.428, 6.143, 15.06], [0.625, 2.081, 14.445], [5.544, 6.96, 16.579], [1.511, 5.97, 20.313], [4.204, 7.188, 17.798], [3.042, 9.587, 17.501], [4.21, 2.492, 20.175], [3.36, 1.65, 13.13], [7.296, 0.716, 16.065], [2.242, 1.466, 14.616], [10.013, 9.54, 14.894], [2.896, 2.309, 15.89], [1.995, 10.37, 15.101]]}, "structure_after_r2SCAN": {"cell_angstrom": [10.5, 10.5, 29.0], "elements": "Si Si O O O O O Si O O Si O O O Si O O O Si O O Si Si O O O O Si O O O O Si O Si O Si O Si O O O O O Si O Si Si Si O O Si Si O O O O O O Si O O O O O Si O Si Si O Si O O O O Hf O Hf Hf Hf O O O O O O Hf Hf Hf O O O Hf Hf Hf O O O O O Hf O O O O Hf Hf O O Hf O Hf O O O Hf Hf O O O Hf Hf O O Hf O Hf Hf O Hf O Hf O O O O O O O O O O O O O O O Sr O O Sr O O V O V O O Sr O O V V Sr O O", "tags": "0001110101000000110010010001101100011110110111111000000001011011000101102221221221121121121221121121222211112222121212121211112221221111111122221111111111111111111111", "positions_angstrom": [[7.484, 8.54, 5.995], [7.099, 0.85, 5.984], [1.597, 6.34, 5.653], [5.487, 0.303, 11.688], [4.624, 6.571, 10.847], [8.288, 0.009, 11.326], [4.735, 9.194, 8.662], [1.848, 8.914, 11.384], [6.748, 2.186, 5.118], [0.347, 0.876, 10.8], [2.865, 2.581, 6.12], [6.34, 3.605, 7.228], [8.898, 7.745, 6.042], [1.711, 3.65, 5.684], [1.023, 4.974, 6.295], [5.766, 0.5, 6.884], [2.856, 5.023, 12.028], [8.063, 4.718, 11.724], [5.43, 6.338, 5.759], [4.28, 2.982, 5.48], [7.023, 2.369, 10.939], [6.027, 9.98, 8.134], [9.657, 0.68, 7.814], [9.91, 3.109, 11.185], [5.428, 6.012, 7.374], [2.886, 7.628, 7.61], [1.308, 4.886, 7.897], [4.224, 5.074, 11.076], [1.586, 6.284, 10.077], [9.919, 5.189, 6.103], [6.668, 0.292, 9.356], [0.208, 5.509, 12.124], [6.574, 5.019, 8.011], [10.076, 2.051, 8.608], [5.82, 3.424, 5.687], [1.66, 2.996, 9.912], [6.869, 0.77, 10.875], [5.446, 4.271, 11.884], [1.673, 6.072, 11.688], [6.456, 7.503, 5.329], [3.734, 1.444, 10.1], [9.784, 5.144, 9.711], [7.07, 8.876, 7.543], [2.035, 7.562, 12.274], [6.796, 3.98, 11.029], [6.636, 4.654, 9.566], [9.605, 4.687, 11.253], [3.889, 0.84, 11.614], [9.753, 10.195, 10.61], [3.097, 2.569, 7.72], [2.08, 8.963, 5.524], [1.762, 10.338, 6.354], [2.645, 7.499, 6.005], [8.332, 1.097, 7.004], [2.472, 10.2, 7.798], [7.482, 9.965, 5.184], [10.321, 6.966, 8.054], [2.355, 8.762, 9.886], [4.007, 6.961, 5.316], [0.542, 5.834, 8.96], [2.915, 10.038, 11.95], [2.395, 1.121, 5.6], [9.507, 10.045, 9.003], [3.951, 4.107, 9.76], [0.201, 0.15, 6.684], [9.241, 6.435, 6.932], [7.943, 5.784, 7.624], [0.24, 2.309, 10.077], [3.154, 8.936, 8.532], [0.183, 9.075, 11.381], [3.147, 2.783, 9.326], [5.884, 4.93, 5.031], [5.777, 5.004, 21.076], [5.78, 8.504, 21.069], [8.305, 1.51, 21.27], [0.382, 8.558, 18.871], [8.302, 8.509, 21.267], [4.521, 1.504, 22.653], [5.547, 1.545, 18.872], [9.77, 5.006, 22.665], [3.051, 8.501, 21.26], [1.581, 10.231, 19.435], [4.182, 5.006, 17.317], [0.53, 1.517, 21.072], [9.223, 5.266, 14.3], [9.695, 6.737, 19.203], [4.522, 5.002, 22.659], [9.618, 3.396, 14.906], [2.997, 3.261, 17.728], [5.811, 3.256, 23.033], [9.746, 2.385, 16.561], [0.526, 5.004, 21.082], [9.771, 8.507, 22.654], [8.214, 6.717, 17.789], [8.2, 3.377, 17.743], [3.371, 3.25, 23.088], [6.72, 8.455, 17.429], [6.972, 10.2, 19.388], [0.562, 10.259, 23.016], [6.84, 5.016, 17.507], [1.939, 10.255, 21.549], [0.529, 8.503, 21.071], [3.055, 1.507, 21.263], [3.372, 10.252, 23.074], [1.675, 8.27, 17.365], [0.528, 1.53, 18.95], [5.484, 5.005, 18.998], [6.919, 3.234, 19.377], [8.621, 6.762, 23.087], [9.774, 1.508, 22.657], [5.782, 1.514, 21.074], [1.935, 3.254, 21.562], [1.659, 5.005, 17.428], [5.81, 10.255, 23.021], [7.176, 1.494, 17.37], [7.187, 6.757, 21.558], [0.281, 4.988, 18.943], [8.302, 5.007, 21.279], [8.693, 1.836, 13.984], [3.372, 6.757, 23.085], [5.443, 8.511, 19.032], [7.189, 10.259, 21.557], [9.374, 5.061, 17.335], [5.99, 1.515, 14.582], [8.073, 10.056, 17.66], [8.102, 10.412, 15.633], [4.52, 8.502, 22.648], [1.934, 6.751, 21.561], [8.624, 10.258, 23.085], [2.858, 6.654, 17.78], [0.561, 6.759, 23.033], [7.187, 3.258, 21.564], [4.51, 10.241, 18.853], [1.769, 1.681, 17.43], [4.508, 1.941, 17.203], [9.898, 8.004, 14.36], [6.922, 6.772, 19.411], [7.721, 7.3, 12.925], [9.32, 8.435, 17.449], [1.724, 3.322, 19.425], [8.623, 3.257, 23.092], [5.81, 6.756, 23.025], [0.563, 3.254, 23.036], [3.051, 5.003, 21.276], [7.558, 7.042, 15.669], [7.607, 3.36, 15.629], [9.709, 10.542, 18.652], [5.446, 7.976, 12.539], [4.331, 6.776, 19.216], [5.162, 6.598, 14.694], [5.364, 4.196, 15.288], [5.596, 9.13, 14.809], [9.69, 3.191, 19.109], [8.649, 6.92, 14.249], [0.801, 2.782, 13.853], [5.714, 7.808, 15.746], [1.681, 6.728, 19.426], [4.348, 7.967, 16.922], [3.145, 10.286, 16.87], [4.372, 3.275, 19.286], [3.473, 1.965, 12.688], [7.44, 1.534, 15.265], [2.375, 2.16, 14.138], [10.2, 10.353, 14.447], [3.067, 3.146, 15.298], [2.108, 11.112, 14.698]]}, "run_times": ["melt and quench of 2 cells with the learned potential PET-MAD, 64 runs (166 atoms): 2,007 to 5,670 s each on 4 vCPUs (AMD EPYC, Intel Xeon).", "r²SCAN relaxation, 128 runs (166 atoms): 115 to 1,144 s each on 16 vCPUs (AMD EPYC, Intel Xeon).", "HSE06 single point, 4 runs (166 atoms): 723 to 1,045 s each on 16 vCPUs (AMD EPYC, Intel Xeon)."]}